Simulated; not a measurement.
{"formula": "Sc2Pt2GaAl3", "space_group": "Cm", "property": "optical response and colour of a metal", "method": {"name": "r²SCAN", "program": "dft", "known_error": "In our tests on 21 metals, its reflectance near 633 nm missed the measured one by 4 percentage points in the median, but by 19 to 28 in copper, TiN and AuAl₂, and in an earlier test by 38 in VN."}, "notes": ["The spectrum is that of independent particles, without local fields or spin–orbit coupling. The free electrons' damping isn't calculated, but taken as 0.1 eV. The transitions between bands are smeared by 0.1 eV, and their lifetimes, which would smooth peaks and dips, are left out.", "A reflectance is a flat surface's at normal incidence, and the colour is that of its mirror reflection in daylight. They and ε are means over polarisations. The film is free-standing and has that mean ε, and the sunlight is AM1.5G. The sphere is far smaller than the wavelength, and a value for a range is a mean over photon energy.", "The lowest plasmon is taken as the first energy at which ε₁ rises through zero with an ε₂ under 2, or under 5 if that zero is sharp. The strongest peak of energy loss can lie far higher. Over 8 eV ε₁ often grazes zero, so the plasmon can be many eV wide, and another zero could have counted. Its energy hasn't been tested against measurement."], "values": {"unscreened_plasma_energy_of_free_electrons_eV": 4.03, "least_unscreened_plasma_energy_over_polarisations_eV": 3.02, "polarisation_of_plasmon_and_onset": "in the direction in which the crystal conducts best", "lowest_plasmon_eV": 15.94, "interband_onset_eV": null, "reflectance_percent": {"450 nm": 48, "550 nm": 54, "633 nm": 56, "650 nm": 57}, "permittivity_at_633_nm": {"ε1": -2.8, "ε2": 20}, "interband_ε2": {"0.5 eV": 39, "0.75 eV": 30, "1 eV": 24, "1.25 eV": 24, "1.5 eV": 31, "2 eV": 19, "3 eV": 12, "5 eV": 9.6}, "plasmonic_quality_−ε1/ε2_at_633_nm": 0.14, "colour_CIELAB": {"L*": 78, "a*": 0, "b*": 6, "C*": 6}, "sunlight_absorbed_by_an_opaque_piece_percent": 44, "daylight_through_a_10_nm_film_percent": 25, "width_of_hyperbolic_range_eV": 0.0, "absorption_of_a_small_sphere_in_water_um2_per_um3": {"400 to 700 nm": 17, "700 to 1350 nm": 5.0}, "mean_interband_ε2_from_800_to_2500_nm": 28}, "structure": {"cell": {"a": 9.753, "b": 4.172, "c": 6.749, "beta": 90.29}, "sites": [["Sc", "2a", 0, 0, 0], ["Sc", "2a", 0.1499, 0, 0.5045], ["Pt", "2a", 0.2812, 0, 0.0009], ["Pt", "2a", 0.8652, 0, 0.5024], ["Ga", "2a", 0.4467, 0, 0.7057], ["Al", "2a", 0.434, 0, 0.3057], ["Al", "2a", 0.7141, 0, 0.202], ["Al", "2a", 0.7146, 0, 0.8036]], "relaxed_in": "r²SCAN", "starting_structure": "a calculated one from the Open Quantum Materials Database"}, "ground_state": {"method": "r²SCAN", "program": "dft", "energy_above_hull_meV_per_atom": 25, "magnetic_order": "none"}, "notes_on_the_results": {"notes": ["The free electrons' plasma energy is 4.03 eV (5.0 along b, 3.9 along a and 3.0 along c). The plasmon is given for light polarised in the direction in which the crystal conducts best. That polarisation's ε₁ first rises through zero at 2.51 eV, but with an ε₂ of 9.1 that is too damped to count as a plasmon. The lowest zero that is sharp, or has little loss, is the plasmon at 15.94 eV.", "Up to 8 eV, the mean ε₂ of the transitions between bands has a local peak of 31 at 1.5 eV. For light polarised in the direction in which the crystal conducts best, the ε₂ of the transitions between bands is already over 1 at 0.3 eV, the lowest energy that is looked at, so no onset is given. A clear window, in which it stays under 1 just above the plasmon, is looked for only where the plasmon lies under 5 eV.", "At 633 nm, depending on the polarisation, the reflectance runs from 53 to 58%, a contrast of 5 points.", "The absorption of a small sphere of it in water has no strong, clear peak between 0.5 and 5 eV, but rises to 47 μm² per μm³ by 5 eV. The sphere's plasmon needs ε₁ near −3.5 and a small ε₂.", "From 2.52 eV to 5.60 eV, ε₁ is negative for one polarisation and positive for another, and that is the widest of several such stretches. But to count as hyperbolic it has to be larger in size than ε₂ in both, and no such range is 0.05 eV wide. Within that stretch it comes nearest at 3.63 eV, where ε is −4.4 + 12i along c and 4.3 + 12i along b."]}, "run_times": {"this_property": ["r²SCAN single point with independent-particle optics (8 atoms, 480 k-points, 240-point k-mesh for the optics, 103 bands, k·p interpolation between the k-points): 1.8 min on 4 vCPUs (AMD EPYC)."]}}